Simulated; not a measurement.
{"material": "amorphous Al₇₆B₂₄ oxide", "family": "silicate glasses and oxynitrides", "design": {"base": "Al", "second": "B", "second_percent": 24, "third": null, "third_percent": 0, "fourth": null, "fourth_percent": 0, "nitrogen": 0}, "nominal_atomic_percent": {"Al": 30.4, "B": 9.6, "O": 60.0}, "method": "One cell of this glass, which learned potentials quenched from the melt and DFT then relaxed. One cell's values scatter about the glass's. Springs kept the hot anions from pairing. So fast a quench leaves more disorder than a real glass has, and the composition may really crystallise or unmix. VASP then calculated the cells in r²SCAN+rVV10 at one k-point, without spin. A cell counts as relaxed if no force is over 0.15 eV/Å. A learned potential proposes how the ions follow a strain or a field, and directions in which it slides are pinned. That can leave one cell's modulus a fifth too high. The moduli are Voigt's averages, an upper bound. Neighbours are counted within 1.32 times the cation's usual distance to its three nearest anions, and their means are over the cations. The mean bond length averages each kind of bond's median. The formation energy is from the elements' crystals and molecules, whose runs had their own cutoff and k-meshes, with no correction. The electrons' responses are plain r²SCAN's. The spectrum is of independent electrons on a finer mesh, with the empty bands raised by HSE06's shift. Tauc's line is fitted where α is 30,000 to 200,000 per cm, and no gap is given where it ends well below the cells' lowest transitions. The index is at 633 nm, from ε∞ in a finite field, with that spectrum's dispersion.", "check_against_measurements": {"summary": "Against measurements on dense films and bulk glasses of oxides and oxynitrides, this method's mean error, and its root-mean-square error in a change, were: density 1% low and 5% (45 cases); Young's modulus 18% low and 21% (29 cases); index 1% high and 3% (34 cases); dielectric constant κ 3% low and 37% (76 cases); Tauc gap 13% low and 23% (31 cases, and 1 with no value). Over amorphous materials of all sorts, they were 1% high and 2% for 50 bond lengths, and 1% high and 13% for 53 coordination numbers. No formation energy or thermal conductivity was compared.", "properties": {"density": {"bar": "met", "least_change_taken_as_resolved": "12%"}, "Young's modulus": {"bar": "missed, with an error in a change of 21% (23% among films), against a bar of 11% and 64% for predicting no change", "least_change_taken_as_resolved": "26%"}, "refractive index": {"bar": "missed, with an error in a change of 4.1% among films, against a bar of 3.5% and 19% for predicting no change", "least_change_taken_as_resolved": "7%"}, "dielectric constant κ": {"bar": "missed, with an error in a change of 37% (45% among films), against a bar of 15% and 90% for predicting no change", "least_change_taken_as_resolved": "45%"}, "Tauc gap": {"bar": "missed, with an error in a change of 23%, against a bar of 9% and 39% for predicting no change", "least_change_taken_as_resolved": "26%"}, "mean bond length": {"bar": "missed, with an error in a change of 2.7% among films, against a bar of 2% and 22% for predicting no change", "least_change_taken_as_resolved": "4%"}, "mean coordination number": {"bar": "missed, with an error in a change of 13% (15% among films), against a bar of 10% and 69% for predicting no change", "least_change_taken_as_resolved": "17%"}}}, "atoms_in_the_cell": {"Al": 30, "B": 10, "O": 60}, "density_g_per_cm3": 2.721, "youngs_modulus_gpa": 109.222, "mean_coordination": 4.075, "mean_bond_length_angstrom": 1.724, "formation_energy_ev_per_atom": -3.011, "static_dielectric_constant": 6.033, "refractive_index": 1.604, "tauc_gap_ev": 5.852, "bulk_modulus_gpa": 74.115, "shear_modulus_gpa": 43.536, "electronic_dielectric_constant": 2.539, "hse06_gap_between_levels_at_gamma_ev": 5.677, "failures": [], "structure_from_the_learned_potential": {"cubic_cell_side_angstrom": 10.465, "positions_angstrom": {"Al": [[9.12, 9.619, 4.585], [6.219, 2.127, 0.25], [3.787, 0.245, 9.884], [4.126, 2.406, 5.644], [9.607, 6.883, 6.002], [8.875, 6.799, 2.823], [5.507, 1.238, 7.637], [3.515, 4.762, 4.02], [10.349, 9.368, 7.668], [4.019, 3.045, 8.877], [6.16, 9.614, 0.809], [3.558, 1.402, 3.192], [1.69, 8.333, 10.367], [10.338, 1.827, 7.235], [1.293, 3.233, 2.336], [1.599, 9.264, 2.953], [3.891, 5.503, 6.674], [1.563, 6.277, 2.156], [1.667, 7.304, 7.303], [5.695, 3.805, 2.842], [1.527, 2.932, 9.796], [7.149, 5.945, 5.334], [6.809, 0.878, 4.469], [9.551, 2.384, 4.334], [9.468, 9.144, 1.438], [9.722, 4.398, 1.416], [5.959, 8.597, 5.525], [1.402, 0.645, 5.402], [3.235, 5.841, 9.664], [5.917, 6.714, 2.775]], "B": [[8.217, 0.239, 8.07], [8.832, 6.518, 10.369], [7.935, 6.182, 8.186], [5.327, 7.633, 0.063], [5.871, 5.201, 7.83], [4.359, 9.826, 3.706], [7.349, 3.448, 4.518], [5.756, 9.325, 8.291], [8.538, 0.725, 0.888], [2.523, 7.424, 4.829]], "O": [[0.508, 6.209, 6.715], [2.178, 1.821, 2.3], [2.807, 4.17, 9.615], [3.925, 2.144, 7.361], [6.503, 4.508, 4.507], [3.002, 1.193, 4.939], [0.644, 10.079, 4.176], [7.762, 10.007, 1.235], [10.029, 3.26, 2.869], [9.828, 0.405, 1.06], [6.835, 0.034, 8.164], [2.022, 7.543, 3.474], [2.931, 1.765, 9.784], [9.657, 8.68, 6.118], [8.117, 6.357, 6.843], [5.577, 8.016, 1.453], [5.679, 2.341, 9.068], [9.051, 9.838, 8.7], [5.244, 0.415, 3.428], [6.961, 5.31, 8.6], [8.875, 5.199, 0.165], [5.23, 0.573, 0.529], [0.467, 2.747, 8.5], [3.02, 6.442, 7.963], [5.925, 8.653, 9.736], [10.33, 5.886, 2.285], [3.308, 6.331, 5.074], [8.98, 7.537, 0.812], [3.527, 4.087, 5.699], [0.83, 0.249, 7.048], [3.107, 9.245, 10.408], [5.709, 5.766, 6.578], [8.662, 1.277, 7.323], [4.614, 10.23, 8.346], [8.674, 6.902, 9.041], [7.241, 9.671, 5.024], [2.103, 8.215, 5.833], [2.081, 6.623, 0.418], [0.83, 8.753, 1.424], [5.836, 8.445, 7.249], [7.932, 1.834, 0.473], [4.466, 8.951, 4.674], [0.71, 3.645, 0.722], [5.799, 1.556, 5.854], [5.613, 3.373, 1.208], [4.702, 4.613, 8.186], [0.377, 2.132, 5.496], [4.293, 2.992, 3.699], [4.741, 5.419, 2.89], [9.173, 8.563, 3.13], [7.403, 5.992, 2.341], [6.26, 7.208, 4.471], [6.934, 2.523, 3.562], [8.802, 6.329, 4.561], [3.232, 9.974, 2.905], [8.452, 3.404, 5.246], [2.128, 4.731, 2.905], [8.698, 0.854, 4.182], [1.011, 8.332, 8.641], [4.744, 6.527, 10.19]]}}, "structure_relaxed_by_dft": {"cubic_cell_side_angstrom": 10.463, "positions_angstrom": {"Al": [[9.115, 9.618, 4.588], [6.207, 2.134, 0.249], [3.78, 0.247, 9.886], [4.121, 2.402, 5.639], [9.61, 6.879, 5.994], [8.873, 6.805, 2.81], [5.502, 1.238, 7.63], [3.51, 4.76, 4.022], [10.344, 9.365, 7.672], [4.017, 3.044, 8.872], [6.147, 9.617, 0.84], [3.564, 1.393, 3.184], [1.68, 8.336, 10.362], [10.341, 1.838, 7.235], [1.296, 3.228, 2.341], [1.594, 9.27, 2.944], [3.893, 5.5, 6.669], [1.564, 6.276, 2.161], [1.677, 7.303, 7.3], [5.686, 3.804, 2.838], [1.532, 2.941, 9.797], [7.154, 5.944, 5.325], [6.812, 0.873, 4.463], [9.559, 2.387, 4.336], [9.457, 9.153, 1.437], [9.723, 4.398, 1.418], [5.959, 8.587, 5.532], [1.407, 0.635, 5.406], [3.229, 5.85, 9.668], [5.917, 6.708, 2.773]], "B": [[8.217, 0.241, 8.078], [8.831, 6.522, 10.369], [7.945, 6.167, 8.181], [5.329, 7.629, 0.065], [5.877, 5.185, 7.821], [4.363, 9.812, 3.709], [7.347, 3.441, 4.513], [5.766, 9.329, 8.298], [8.534, 0.744, 0.898], [2.523, 7.429, 4.827]], "O": [[0.517, 6.211, 6.705], [2.181, 1.814, 2.297], [2.81, 4.176, 9.613], [3.919, 2.138, 7.356], [6.506, 4.509, 4.492], [3.004, 1.183, 4.934], [0.642, 10.075, 4.179], [7.754, 10.016, 1.259], [10.025, 3.258, 2.869], [9.827, 0.417, 1.056], [6.833, 0.035, 8.161], [2.021, 7.548, 3.467], [2.928, 1.767, 9.78], [9.647, 8.679, 6.121], [8.13, 6.332, 6.834], [5.573, 8.008, 1.467], [5.677, 2.336, 9.063], [9.051, 9.835, 8.712], [5.253, 0.404, 3.422], [6.967, 5.297, 8.598], [8.879, 5.2, 0.165], [5.222, 0.579, 0.53], [0.482, 2.762, 8.493], [3.025, 6.435, 7.96], [5.929, 8.663, 9.752], [10.329, 5.888, 2.281], [3.305, 6.329, 5.073], [8.966, 7.545, 0.815], [3.528, 4.084, 5.694], [0.822, 0.253, 7.05], [3.1, 9.246, 10.409], [5.714, 5.765, 6.568], [8.668, 1.282, 7.332], [4.613, 10.234, 8.351], [8.679, 6.9, 9.033], [7.237, 9.663, 5.019], [2.108, 8.223, 5.834], [2.077, 6.627, 0.426], [0.82, 8.763, 1.418], [5.84, 8.438, 7.257], [7.916, 1.848, 0.478], [4.461, 8.951, 4.693], [0.717, 3.648, 0.728], [5.801, 1.559, 5.849], [5.593, 3.38, 1.201], [4.705, 4.596, 8.169], [0.388, 2.132, 5.496], [4.291, 2.985, 3.699], [4.738, 5.418, 2.895], [9.169, 8.569, 3.13], [7.404, 5.988, 2.334], [6.265, 7.21, 4.462], [6.928, 2.515, 3.552], [8.803, 6.339, 4.55], [3.233, 9.965, 2.902], [8.452, 3.401, 5.245], [2.124, 4.728, 2.91], [8.699, 0.86, 4.201], [1.01, 8.326, 8.638], [4.742, 6.527, 10.178]]}}, "run_times": ["melt and quench on the learned potential PET-MAD-S 1.6 (with VASP's single points, to correct its pressure), 4 runs (100 atoms): 2,738 to 7,703 s each on 4 vCPUs (AMD EPYC, Intel Xeon).", "r²SCAN+rVV10 relaxation in VASP, 6 runs (100 atoms): 159 to 470 s each on 16 vCPUs (AMD EPYC, Intel Xeon).", "r²SCAN response to a field in VASP, 4 runs (100 atoms): 382 to 1,039 s each on 16 vCPUs (AMD EPYC, Intel Xeon).", "r²SCAN+rVV10 force constants in VASP, 4 runs (100 atoms): 340 to 530 s each on 16 vCPUs (AMD EPYC, Intel Xeon).", "r²SCAN+rVV10 elastic constants in VASP, 6 runs (100 atoms): 475 to 776 s each on 16 vCPUs (AMD EPYC, Intel Xeon).", "HSE06 levels in VASP, 4 runs (100 atoms): 84 to 142 s each on 16 vCPUs (AMD EPYC, Intel Xeon).", "r²SCAN optical spectrum in VASP, 4 runs (100 atoms): 263 to 545 s each on 16 vCPUs (AMD EPYC, Intel Xeon).", "melt and quench on the learned potential PET-MAD-S 1.6, 2 runs (100 atoms): 7,565 to 7,659 s each on 4 vCPUs (AMD EPYC)."]}